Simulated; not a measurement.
{"formula": "Sr3B2S6", "space_group": "C2/c", "property": "point defect", "of": {"defect": "B vacancy"}, "method": {"name": "HSE06 supercell at one k-point, with the atoms held where r²SCAN left them after a search in PBEsol, and corrected for its size", "program": "VASP 6.6.1, with our DFT code for the band gap and the permittivities, and pydefect 0.10.1 for the correction"}, "notes": ["Charges from +1 to −3 were calculated, in a supercell of 66 atoms whose images lie 10.2 Å apart. There, at one mean-value k-point, away from Γ, VASP relaxed 30 defect structures with PBEsol, and then, with r²SCAN, the best at each charge that the defect held. A relaxation stops, often at its first step in the second functional, once it is predicted to gain under 4 meV more in the first or 8 meV in the second, and that gain is counted. One that runs out of steps may have up to 50 meV left. The size correction (after Kumagai and Oba) uses a static permittivity of 8.8 to 9.2 by axis.", "At a charge of −1 or above, the vacancy's holes can bond the anions around it in many ways. So further starting structures brought those anions together, or moved one towards the empty site. The most promising new structures, if any, were also relaxed in r²SCAN, and count where it finds them clearly lower. A still lower one isn't ruled out.", "Only the nearest neighbours are listed, so longer bonds may be left out.", "The remaining notes are on the crystal's structure and ground state.", "The gap in r²SCAN is typically 20 to 30% too narrow, by our tests."], "caution": "Some of these results are doubtful; see the notes after them.", "values": {"host_band_gap_eV": 3.3, "stable_charges": [1, -1, -3], "transition_levels": [{"charges": "+1/-1", "above_valence_band_eV": 1.65, "below_conduction_band_eV": 1.65}, {"charges": "-1/-3", "above_valence_band_eV": 2.59, "below_conduction_band_eV": 0.71}]}, "structure": {"cell": {"a": 10.241, "b": 6.646, "c": 15.512, "beta": 102.3}, "sites": [["Sr", "4e", 0, 0.0192, 0.25], ["Sr", "8f", 0.1628, 0.4862, 0.5868], ["B", "8f", 0.1386, 0.3967, 0.8649], ["S", "8f", 0.0744, 0.2027, 0.9294], ["S", "8f", 0.111, 0.3416, 0.3923], ["S", "8f", 0.2218, 0.3069, 0.7801]], "relaxed_in": "r²SCAN", "starting_structure": "a measured one from the Crystallography Open Database"}, "ground_state": {"method": "r²SCAN", "program": "our DFT code", "energy_above_hull_meV_per_atom": 0, "magnetic_order": "none"}, "notes_on_the_results": {"notes": ["VASP then ran HSE06 on five of the defect's structures and on the perfect cell, with the atoms held. Those are the states that were stable in r²SCAN or might become so, and the hybrid hasn't tested any other charge. The valence-band top is the perfect cell's highest level, moved by r²SCAN's step from its k-point to the true top, and the gap of 3.3 eV is HSE06's by our DFT code.", "As the Fermi level rises through the gap, the defect's charge goes from +1 to −1, then −3. (+1/−1) lies 1.65 eV above the valence-band top and 1.65 eV below the conduction-band bottom. It takes more than one electron at once (negative U), and there the charge 0 lies 0.22 eV higher. (−1/−3) lies 2.59 eV above the valence-band top and 0.71 eV below the conduction-band bottom. It takes more than one electron at once (negative U), and there the charge −2 lies 0.23 eV higher.", "Counting from the valence-band top, the study from r²SCAN's energies, in the same gap, has (+1/−1) at 1.56 eV; (−1/−3) at 2.54 eV.", "At a charge of −3, its 3 nearest S (at first 1.83 Å away) move about 0.35 Å outwards. At a charge of −1, its 3 nearest S (at first 1.83 Å away) move by up to 0.5 Å outwards and 0.4 Å inwards, and two S have formed a bond of 2.14 Å. At a charge of +1, one S atom nearby moves 1.4 Å towards the site, and then has 2 S at 2.09 Å.", "HSE06 often makes so wide a gap too narrow, by a few tenths of an eV or, in the widest, by over 2 eV, so levels may lie further from one edge or both than is given, and one just inside the true gap may be missed."], "on_the_method": {"known_error": "This sort of defect wasn't checked systematically, but donors' levels deeper than 0.1 eV were 0.3 eV from measured ones on average, and anion vacancies' 0.5 eV."}}, "run_times": {"this_property": ["Our DFT code, r²SCAN single point (22 atoms, 24 k-points): 12 s on 4 vCPUs (AMD EPYC).", "Our DFT code, HSE06 single point with band energies (22 atoms, 30 k-points, bands at 4 k-points): 2.3 min on 32 vCPUs (AMD EPYC).", "Our DFT code, r²SCAN single point with band energies (22 atoms, 36 k-points, bands at 4 k-points): 18 s on 4 vCPUs (AMD EPYC).", "Our DFT code, r²SCAN DFPT Γ-point phonons, permittivity and Born charges with their ground state (22 atoms, 32 k-points, further k-points of its own for the field's response): 81 s on 16 vCPUs (AMD EPYC).", "pydefect, finite-size charge corrections, 33 runs: 2 to 3 s each on 4 vCPUs (AMD EPYC), summing to 81 s.", "Its runs, timed or not, include those on the perfect crystal, and the semilocal search for the defect's structures."]}}